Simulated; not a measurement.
{"formula": "Zr6NiSn2H10", "space_group": "P-62c", "property": "relaxed structure and formation energy", "method": {"name": "r²SCAN", "program": "dft", "known_error": "On compounds other than oxides and halides in our tests, it missed measured formation enthalpies by 0.06 eV per atom and volumes by 1.6% on average. Its competing phases and elements may have used any of our builds. Put on one zero, their energies agreed within 0.13 meV per atom in nine of ten, but about one magnetic run in fifty ended in another state."}, "notes": ["A learned potential took the relaxation's first steps, and DFT finished it. No distortion of lower symmetry was looked for, except any that an order of spins or orbitals brings, so the crystal may be unstable against one.", "The values with spin–orbit coupling rest on a further run, with no atom moved. All the others leave it out.", "The hull is built from a list of measured and predicted phases of these elements, in the same method. Most of those were relaxed by a learned potential and then loosely by DFT, which in a few left the potential's cell as it was.", "In our tests the cohesive energies of 22 transition metals missed by 0.4 eV per atom on average, and a compound carries its elements' errors in proportion.", "The states at the Fermi level are averaged over about 0.1 eV.", "The formation energy leaves out zero-point energy, which matters with so much hydrogen.", "A label such as Zr1 counts that element's sites, in the structure's order.", "Our list of phases has no other structure of this formula, so none was compared."], "structure": {"cell": {"a": 8.138, "c": 7.321}, "sites": [["Zr", "6g", 0.2579, 0, 0], ["Zr", "6h", 0.0486, 0.6328, 0.25], ["Ni", "2b", 0, 0, 0.25], ["Sn", "4f", "1/3", "2/3", 0.5408], ["H", "2a", 0, 0, 0], ["H", "6g", 0.7269, 0, 0], ["H", "6h", 0.1032, 0.4014, 0.25], ["H", "6h", 0.2366, 0.1173, 0.25]], "relaxed_in": "r²SCAN", "before_relaxation": {"source": "a calculated one from the Materials Project", "space_group": "P-62c", "cell": {"a": 8.165, "c": 7.367}, "sites": [["Zr", "6g", 0.2586, 0, 0], ["Zr", "6h", 0.0475, 0.6318, 0.25], ["Ni", "2b", 0, 0, 0.25], ["Sn", "4f", "1/3", "2/3", 0.5404], ["H", "2a", 0, 0, 0], ["H", "6g", 0.7267, 0, 0], ["H", "6h", 0.1044, 0.4015, 0.25], ["H", "6h", 0.2393, 0.1177, 0.25]]}}, "values": {"formation_energy_eV_per_atom": -0.517, "energy_above_hull_meV_per_atom": 102, "cohesive_energy_eV_per_atom": 4.13, "band_gap_eV": 0.0, "states_at_fermi_level_per_eV_per_atom": 0.41, "unenhanced_sommerfeld_coefficient_mJ_per_K2_per_mol_of_atoms": 0.96, "density_g_per_cm3": 6.75, "volume_Å3_per_atom": 11.05, "magnetic_order": "none", "formation_energy_with_spin_orbit_eV_per_atom": -0.517, "band_gap_with_spin_orbit_eV": 0.0, "states_at_fermi_level_with_spin_orbit_per_eV_per_atom": 0.4, "dimensions_of_bonding": 3, "is_polar": false, "nearest_neighbours_Å": {"Ni–H": 1.67, "H–H": 2.09, "Zr–H": 2.09, "Sn–H": 2.94}, "neighbours": {"Zr1": "7 H (1 at 2.10, 4 at 2.11 and 2 at 2.16 Å), 2 Ni at 2.78 Å, 2 Sn at 3.08 Å and 10 Zr at 3.18 to 3.66 Å", "Zr2": "5 H at 2.09 to 2.14 Å, 4 Sn (2 at 3.06 and 2 at 3.22 Å), 10 Zr at 3.18 to 3.80 Å and 1 Ni at 3.20 Å", "Ni": "5 H (3 at 1.67 and 2 at 1.83 Å) and 9 Zr (6 at 2.78 and 3 at 3.20 Å) [NiH₅ trigonal bipyramid]", "Sn": "6 H (3 at 2.94 and 3 at 3.00 Å), 9 Zr (3 at 3.06, 3 at 3.08 and 3 at 3.22 Å) and 1 Sn at 3.06 Å", "H1": "2 Ni at 1.83 Å (180° apart) and 3 Zr at 2.10 Å", "H2": "4 Zr (2 at 2.10 and 2 at 2.16 Å) and 2 Sn at 3.00 Å", "H3": "1 H at 2.09 Å, 4 Zr (1 at 2.09, 2 at 2.11 and 1 at 2.14 Å) and 2 Sn at 2.94 Å", "H4": "1 Ni at 1.67 Å and 3 Zr at 2.11 Å"}, "shortest_distances_of_other_pairs_Å": {"Ni–Ni": 3.66}, "lowest_mixture_of_other_formulas": [{"formula": "ZrH2", "space_group": "I4/mmm", "share_of_atoms": 0.789, "formation_energy_eV_per_atom": -0.633, "structure_is_from": "the Materials Project"}, {"formula": "ZrNiSn", "space_group": "F-43m", "share_of_atoms": 0.158, "formation_energy_eV_per_atom": -0.754, "structure_is_from": "the Materials Project"}, {"formula": "Sn", "share_of_atoms": 0.053}], "energy_above_that_mixture_meV_per_atom": 102}, "notes_on_the_results": {"notes": ["Through its 7 H, Zr1 shares edges with 8 Zr, 2 Ni and 2 Sn, and corners with 2 Zr and 4 Sn. Through its 5 H, Zr2 shares faces with 2 Sn, edges with 4 Zr, and corners with 6 Zr (Zr–H–Zr 107 to 128°), 1 Ni and 2 Sn. Through its 5 H, Ni shares edges with 6 Zr, and corners with 3 Zr and 2 Ni (Ni–H–Ni 180°). Through its 6 H, Sn shares faces with 3 Zr and 1 Sn, edges with 3 Zr, and corners with 9 Zr and 3 Sn (Sn–H–Sn 104°).", "The formation energy is relative to ω-Zr (lower in r²SCAN than its usual form), ferromagnetic fcc Ni, grey Sn and H₂ molecules.", "The relaxed crystal is itself among the listed phases, one from the Materials Project, and the Materials Project or the COD lists a sample in its space group.", "No lower state came from starting with parallel or opposed spins."]}, "run_times": {"relaxation_and_ground_state": ["The learned potential PET-OMat, first guess at the structure, which DFT may not use (38 atoms): 21 s on 4 vCPUs (AMD EPYC).", "r²SCAN single point (38 atoms, 36 k-points, spin-polarised): 44 s on 4 vCPUs (AMD EPYC).", "r²SCAN single point, 12 runs: from 10 s (38 atoms, 5×5×5 k-mesh, light settings) to 2.5 min (76 atoms, 108 k-points, spin-polarised, light settings) on 16 vCPUs (AMD EPYC), summing to 9.3 min.", "r²SCAN relaxation (38 atoms, 5×5×5 k-mesh, 6 steps): 25 s on 16 vCPUs (AMD EPYC).", "r²SCAN single point with band energies (38 atoms, 150 k-points, bands at 68 k-points): 34 s on 16 vCPUs (AMD EPYC).", "r²SCAN single point with density of states (38 atoms, 4×4×4 k-mesh, 8×8×8 k-mesh for the density of states): 23 s on 16 vCPUs (AMD EPYC).", "r²SCAN+SOC single point with density of states (38 atoms, 4×4×4 k-mesh, 8×8×8 k-mesh for the density of states): 77 s on 16 vCPUs (AMD EPYC).", "Together these used 3.3 vCPU-hours."]}}